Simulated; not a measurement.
{"formula": "K4Mg3F10", "space_group": "I4/mmm", "property": "orbital make-up of the electronic states", "method": {"name": "r²SCAN, with Löwdin's projections of the states", "program": "our DFT code", "known_error": "In our tests on 61 crystals, our DFT code and VASP agreed within 0.05 eV on a centre and 1 point on a share nine times in ten, but another choice of orbitals often changes a share by 10 to 60% of itself, and typically moves a centre by 0.1 eV, or by 0.3 for an early metal's d and 0.7 for a metal's p."}, "notes": ["Our DFT code projects the states on free atoms' orbitals, made orthogonal by Löwdin's method, and our own script averages over energy, so counts and shares are approximate.", "A shell's centre is the mean energy of the middle 80% of its filled states, over all its element's atoms, and its marks are the means around their 10% and 90% points. Its count includes its share of the bonds, so a formally empty shell has one too.", "What a shell has below the lowest energy that is counted, as in the 2s bands of N, O and F, is left out, so its count can be short.", "Energies are from the valence-band top, and states are counted down to −12 eV, or −17 for K 3p. A shell may have gaps between its marks, so its centre is a mean and needn't be a level. Weight in a distant band can pull a mark far out, and the centre too.", "The shares of the highest filled and the lowest empty state are means over any states that are degenerate with them. Those within 0.3 eV can differ, since a flatter band nearby can outweigh that state.", "The remaining notes are on the crystal's structure and ground state.", "The gap of a halide in r²SCAN is typically 25 to 35% too narrow, by our tests."], "caution": "Some of these results are doubtful; see the notes after them.", "structure": {"cell": {"a": 3.974, "c": 29.021}, "sites": [["K", "4e", 0, 0, 0.2965], ["K", "4e", 0, 0, 0.4316], ["Mg", "2a", 0, 0, 0], ["Mg", "4e", 0, 0, 0.1376], ["F", "4c", 0, 0.5, 0], ["F", "4e", 0, 0, 0.0687], ["F", "4e", 0, 0, 0.2061], ["F", "8g", 0, 0.5, 0.137]], "relaxed_in": "r²SCAN", "starting_structure": "a calculated one from the Alexandria database"}, "values": {"filled_shells": {"K 3p": {"electrons_per_atom": 6.0, "centre_eV": -9.38, "lower_mark_eV": -9.6, "upper_mark_eV": -9.2}, "F 2p": {"electrons_per_atom": 5.8, "centre_eV": -1.11, "lower_mark_eV": -2.5, "upper_mark_eV": -0.2}}, "shares_within_0.3_eV_of_the_valence_band_top_percent": {"F 2p": 99, "the rest": 1}, "shares_within_0.3_eV_of_the_conduction_band_bottom_percent": {"F 2p": 2, "the rest": 98}, "shares_of_the_highest_filled_state_percent": {"F 2p": 100}, "shares_of_the_lowest_empty_state_percent": {"F 2p": 1, "the rest": 99}}, "ground_state": {"method": "r²SCAN", "program": "our DFT code", "energy_above_hull_meV_per_atom": 0, "magnetic_order": "none"}, "notes_on_the_results": {"notes": ["The highest energy at which K 3p holds most of the states is −9.15 eV, and the next band begins 5.35 eV above that.", "The rest of the states lies in shells that aren't named, such as most elements' outer s, or in no orbital, as between the atoms. At the conduction-band bottom it is so large that the named shells are a poor description. Most metals' empty p shells aren't projected on, so their neighbours' counts and shares take in part of that weight."]}, "run_times": {"this_property": ["Our DFT code, r²SCAN single point with density of states (17 atoms, 7×7×7 k-mesh, 14×14×14 k-mesh for the density of states): 19 s on 16 vCPUs (AMD EPYC)."]}}